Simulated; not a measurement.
{"formula": "Na3WO3F3", "space_group": "R3", "property": "band gap", "method": {"name": "HSE06, without phonons or spin–orbit coupling, but for the values that name the coupling", "program": "dft"}, "notes": ["HSE06's band edges were sought on its k-mesh, at points where the ground state's bands lie at or near their edges, and where its own levels pointed to a narrower gap. So a place that symmetry doesn't fix is usually taken from those bands, and is only rough.", "The change that spin–orbit coupling makes to the gap is from HSE06 made self-consistent with it.", "Coordinates of k are in the reciprocal axes of the conventional cell."], "values": {"band_gap_eV": 6.2, "gap_type": "indirect", "valence_top_at": "near k = (0.31, 0.33, 0.6)", "conduction_bottom_at": "zone-boundary point k = (0, 0, 1.5)", "least_direct_gap_eV": 6.38, "least_direct_gap_at": "near k = (0, 0, 1)", "band_gap_with_spin_orbit_eV": 6.12, "least_direct_gap_with_spin_orbit_eV": 6.28}, "structure": {"cell": {"a": 5.591, "c": 14.602}, "sites": [["Na", "3a", 0, 0, 0], ["Na", "3a", 0, 0, 0.2141], ["Na", "3a", 0, 0, 0.4977], ["W", "3a", 0, 0, 0.7244], ["O", "9b", 0.0277, 0.405, 0.443], ["F", "9b", 0.0822, 0.6925, 0.2893]], "relaxed_in": "r²SCAN", "starting_structure": "a calculated one, made by putting other elements into a structure from the Materials Project or the Crystallography Open Database and relaxing it with the learned potential PET-OMat"}, "ground_state": {"method": "r²SCAN", "program": "dft", "energy_above_hull_meV_per_atom": 0, "band_gap_eV": 5.04, "band_gap_with_spin_orbit_eV": 4.96, "magnetic_order": "none"}, "notes_on_the_results": {"on_the_method": {"known_error": "In our tests on 35 oxides of early transition metals to which it gave over 4 eV, HSE06's gap was always wider than the measured one, mostly an edge of absorption, by 1.0 eV on average."}}, "run_times": {"this_property": ["HSE06 single point with band energies, 2 runs (10 atoms): 10 s (3×3×3 k-mesh, bands at 2 k-points) and 14 s (50 k-points, bands at 4 k-points) on 16 vCPUs (AMD EPYC).", "HSE06+SOC single point with band energies (10 atoms, 3×3×3 k-mesh, bands at 2 k-points): 48 s on 16 vCPUs (AMD EPYC).", "Together these used 19 vCPU-minutes."]}}